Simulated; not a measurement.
{"formula": "RbCaGaF6", "space_group": "Imma", "property": "relaxed structure and formation energy", "method": {"name": "r²SCAN", "program": "dft", "known_error": "On oxides and halides in our tests, it missed measured formation enthalpies by 0.07 eV per atom and volumes by 1% on average. Its competing phases and elements may have used any of our builds. Put on one zero, their energies agreed within 0.13 meV per atom in nine of ten, but about one magnetic run in fifty ended in another state."}, "notes": ["A learned potential took the relaxation's first steps, and DFT finished it. No distortion of lower symmetry was looked for, except any that an order of spins or orbitals brings, so the crystal may be unstable against one.", "The hull is built from a list of measured and predicted phases of these elements, in the same method. Most of those were relaxed by a learned potential and then loosely by DFT, which in a few left the potential's cell as it was.", "A label such as F1 counts that element's sites, in the structure's order.", "The formation energy is relative to bcc Rb, fcc Ca, α-Ga and F₂ molecules.", "Our list of phases has no other structure of this formula, so none was compared.", "The gap of a halide in r²SCAN is typically 25 to 35% too narrow, by our tests."], "values": {"formation_energy_eV_per_atom": -3.403, "energy_above_hull_meV_per_atom": 28, "cohesive_energy_eV_per_atom": 4.62, "band_gap_eV": 6.91, "gap_is_direct": true, "least_direct_gap_eV": 6.91, "density_g_per_cm3": 3.69, "volume_Å3_per_atom": 15.47, "magnetic_order": "none", "dimensions_of_bonding": 3, "is_polar": false, "nearest_neighbours_Å": {"Ga–F": 1.87, "Ca–F": 2.19, "Rb–F": 2.89}, "neighbours": {"Rb": "9 F (1 at 2.89, 4 at 2.99 and 4 at 3.04 Å)", "Ca": "8 F (2 at 2.19, 4 at 2.41 and 2 at 2.73 Å) [distorted CaF₈ hexagonal bipyramid]", "Ga": "6 F (4 at 1.87 and 2 at 1.92 Å) [GaF₆ octahedron, angles 84 to 96°]", "F1": "2 Ga at 1.92 Å (148° apart) and 2 Ca at 2.73 Å", "F2": "2 Ca at 2.19 Å (119° apart) and 1 Rb at 2.89 Å", "F3": "1 Ga at 1.87 Å, 1 Ca at 2.41 Å and 2 Rb at 2.99 and 3.04 Å"}, "shortest_distances_of_other_pairs_Å": {"Ca–Ga": 3.63, "Ga–Ga": 3.69, "Ca–Ca": 3.79, "Rb–Ga": 3.94}, "lowest_mixture_of_other_formulas": [{"formula": "RbGaF4", "space_group": "Pmmn", "share_of_atoms": 0.667, "formation_energy_eV_per_atom": -3.024, "structure_is_by_analogy": true}, {"formula": "CaF2", "space_group": "Fm-3m", "share_of_atoms": 0.333, "formation_energy_eV_per_atom": -4.245, "structure_is_from": "the Materials Project"}], "energy_above_that_mixture_meV_per_atom": 28}, "structure": {"cell": {"a": 7.373, "b": 7.576, "c": 9.97}, "sites": [["Rb", "4e", 0, 0.25, 0.5989], ["Ca", "4a", 0, 0, 0], ["Ga", "4c", 0.25, 0.25, 0.25], ["F", "4e", 0, 0.25, 0.197], ["F", "4e", 0, 0.25, 0.8891], ["F", "16j", 0.2261, 0.0758, 0.3813]], "relaxed_in": "r²SCAN", "before_relaxation": {"source": "a calculated one from the Alexandria database", "space_group": "Imma", "cell": {"a": 7.552, "b": 7.657, "c": 10.182}, "sites": [["Rb", "4e", 0, 0.25, 0.6033], ["Ca", "4a", 0, 0, 0], ["Ga", "4c", 0.25, 0.25, 0.25], ["F", "4e", 0, 0.25, 0.202], ["F", "4e", 0, 0.25, 0.8911], ["F", "16j", 0.2301, 0.0749, 0.3811]]}}, "notes_on_the_results": {"notes": ["Through its 8 F, Ca shares edges with 2 Ca and 4 Ga. Through its 6 F, Ga shares edges with 4 Ca, and corners with 2 Ga (Ga–F–Ga 148°). That count leaves out Rb.", "No moments survive from a start with parallel spins.", "The band gap is direct, at Γ. The valence bands are as high at the zone-boundary point k = (0, 0, 1), to within 0.01 eV. Here k is in the reciprocal axes of the conventional cell."]}, "run_times": {"relaxation_and_ground_state": ["The learned potential PET-MAD, first guess at the structure, which DFT may not use (18 atoms): 12 s on 4 vCPUs (Intel Xeon).", "r²SCAN single point, 2 runs (18 atoms): 12 s (45 k-points, spin-polarised) and 26 s (5×5×5 k-mesh) on 4 vCPUs.", "r²SCAN relaxation (18 atoms, 45 k-points, 5 steps): 6 s on 16 vCPUs (AMD EPYC).", "r²SCAN single point with band energies (18 atoms, 45 k-points, bands at 55 k-points): 20 s on 16 vCPUs (Intel Xeon).", "r²SCAN single point with band energies (18 atoms, 45 k-points, bands at 11 k-points): 8 s on 4 vCPUs (AMD EPYC).", "Together these used 11 vCPU-minutes."]}}